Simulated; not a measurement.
{"formula": "Nb2Rh2InSb", "space_group": "I-42d", "property": "Seebeck coefficient against doping and temperature", "of": {"carriers": "holes"}, "method": {"name": "Boltzmann equation at a constant relaxation time, on r²SCAN's bands with spin–orbit coupling", "program": "The DFT code and BoltzTraP2 26.3.1", "known_error": "In our tests on 18 doped crystals with gaps under 1 eV in r²SCAN, it missed 76 measured coefficients by 24 μV/K in the median, and nine in ten by under 100."}, "notes": ["BoltzTraP2 interpolated the bands from 103 k-points that symmetry leaves distinct, and misses further points near the edges by about 1 meV.", "In an intermetallic compound of a transition metal, HSE06 can make the gap far too wide.", "Each mass is that of one parabolic band with as many holes and the same conductivity or Seebeck coefficient. Those are of the holes alone, and count the undoped crystal's own among them.", "The values without an axis are for grains of all orientations side by side.", "While one sign of carrier conducts, the coefficient depends on how the relaxation time changes with energy, and not on its length. The second set of values has scattering in proportion to the density of states, which in doped crystals missed measurements by more, nearly always falling short, and sometimes had the wrong sign.", "Doping only moves the Fermi level in the static crystal's bands, which is crude at 10²¹ per cm³. Phonon drag and polarons are left out, and whether the crystal can be so doped or so heated isn't calculated.", "The remaining notes are on the crystal's structure and ground state.", "In an intermetallic compound, boride, carbide or silicide of a transition metal, the gap in r²SCAN can be too wide as well as too narrow."], "caution": "Some of these results are doubtful; see the notes after them.", "structure": {"cell": {"a": 6.16, "c": 12.345}, "sites": [["Nb", "8c", 0, 0, 0.2467], ["Rh", "8d", 0.2591, 0.25, 0.125], ["In", "4a", 0, 0, 0], ["Sb", "4b", 0, 0, 0.5]], "relaxed_in": "r²SCAN", "starting_structure": "a calculated one from the Open Quantum Materials Database"}, "values": {"net_doping_per_cm3": [1e+18, 1e+19, 1e+20, 1e+21], "seebeck_coefficient_microvolt_per_K": {"300 K": [398, 218, 98, 34], "600 K": [342, 338, 174, 67], "900 K": [4, 247, 235, 102]}, "seebeck_coefficient_with_scattering_by_density_of_states_microvolt_per_K": {"300 K": [311, 132, 37, -12], "600 K": [296, 233, 82, -13], "900 K": [28, 185, 131, 5]}, "seebeck_coefficient_by_axis_microvolt_per_K": {"a": {"300 K": [398, 218, 98, 34], "600 K": [370, 339, 175, 64], "900 K": [52, 272, 235, 98]}, "c": {"300 K": [398, 216, 91, 42], "600 K": [121, 325, 166, 96], "900 K": [-227, 61, 238, 143]}}, "conductivity_over_relaxation_time_1e18_per_ohm_m_s": {"300 K": [0.075, 0.72, 6.0, 37], "600 K": [0.083, 0.6, 5.3, 32], "900 K": [0.49, 0.66, 4.2, 26]}, "conductivity_over_relaxation_time_by_axis_1e18_per_ohm_m_s": {"a": {"300 K": [0.1, 0.97, 8.2, 51], "600 K": [0.11, 0.82, 7.3, 44], "900 K": [0.61, 0.87, 5.8, 35]}, "c": {"300 K": [0.021, 0.2, 1.7, 7.6], "600 K": [0.029, 0.16, 1.4, 7.9], "900 K": [0.25, 0.23, 1.1, 7.2]}}, "undoped_seebeck_coefficient_microvolt_per_K": {"300 K": -89, "600 K": -50, "900 K": -35}, "undoped_seebeck_coefficient_with_scattering_by_density_of_states_microvolt_per_K": {"300 K": 35, "600 K": 24, "900 K": -1}, "undoped_seebeck_coefficient_by_axis_microvolt_per_K": {"a": {"300 K": -27, "600 K": 11, "900 K": 13}, "c": {"300 K": -449, "600 K": -336, "900 K": -254}}, "undoped_conductivity_over_relaxation_time_1e18_per_ohm_m_s": {"300 K": 0.00023, "600 K": 0.059, "900 K": 0.49}, "undoped_conductivity_over_relaxation_time_by_axis_1e18_per_ohm_m_s": {"a": {"300 K": 0.0003, "600 K": 0.073, "900 K": 0.61}, "c": {"300 K": 0.0001, "600 K": 0.031, "900 K": 0.27}}, "undoped_carriers_of_each_sign_per_cm3": {"300 K": 1400000000000000.0, "600 K": 4.5e+17, "900 K": 4.9e+18}, "fermi_level_below_the_valence_band_top_eV": {"300 K": [-0.05, 0.02, 0.13, 0.36], "600 K": [-0.17, -0.05, 0.1, 0.33], "900 K": [-0.21, -0.14, 0.03, 0.28]}, "conductivity_mass_in_electron_masses": {"300 K": [0.38, 0.39, 0.47, 0.77], "600 K": [0.46, 0.47, 0.53, 0.88], "900 K": [0.61, 0.62, 0.67, 1.1]}, "seebeck_mass_in_electron_masses": {"300 K": [0.48, 0.52, 0.76, 1.1], "600 K": [0.69, 0.7, 0.82, 1.1], "900 K": [0.88, 0.88, 0.95, 1.2]}, "highest_power_factor_over_relaxation_time_1e10_W_per_m_K2_s": {"300 K": 5.8, "600 K": 18, "900 K": 30}, "doping_at_that_power_factor_per_cm3": {"300 K": 1e+20, "600 K": 3e+20, "900 K": 4e+20}, "seebeck_coefficient_at_that_power_factor_microvolt_per_K": {"300 K": 90, "600 K": 119, "900 K": 144}, "with_a_coefficient_of_at_least_100_microvolt_per_K": {"highest_power_factor_over_relaxation_time_1e10_W_per_m_K2_s": {"300 K": 5.7}, "doping_at_that_power_factor_per_cm3": {"300 K": 9e+19}, "seebeck_coefficient_at_that_power_factor_microvolt_per_K": {"300 K": 101}}, "gap_of_these_bands_eV": 0.44}, "ground_state": {"method": "r²SCAN", "program": "dft", "energy_above_hull_meV_per_atom": 0, "magnetic_order": "none"}, "notes_on_the_results": {"notes": ["The undoped crystal's own electrons and holes change the coefficient by 10 μV/K or more up to 10¹⁸ per cm³ at 600 K and up to 10¹⁹ at 900 K, and the second set's often at heavier doping and lower temperature too. Those values hang on the gap, and on giving electrons and holes the same relaxation time. HSE06 gives these bands a gap of 0.82 eV.", "The bands have a gap of 0.44 eV, against a gap of 0.48 eV without spin–orbit coupling.", "Within 0.3 eV of their top, the valence bands have maxima at Γ (one valley) and at Γ (one valley, 0.08 eV lower).", "The undoped values hang on the gap, and the coefficient above all on the assumption that electrons and holes have the same relaxation time. At 300 and 600 K the two sets disagree even in its sign, so the bands alone don't settle it. At 300 K they hold only for a perfect crystal, since a real one's defects can outnumber so few carriers.", "The highest power factor is sought among the dopings of 10¹⁷ to 10²¹ per cm³ that give the coefficient the carriers' own sign, and leave the Fermi level within 0.5 eV of the gap. At 300 K its coefficient is under 100 μV/K in size, so the carriers' own conduction of heat would leave a poor thermoelectric."]}, "run_times": {"this_property": ["r²SCAN+SOC single point with band energies, 3 runs (12 atoms, 75 k-points): from 20 s (bands at 27 k-points) to 38 s (bands at 55 k-points) on 16 vCPUs (AMD EPYC), summing to 84 s.", "BoltzTraP2, band interpolation and Boltzmann transport (12 atoms, 32 bands, 103 irreducible k-points): 7 s on 4 vCPUs (AMD EPYC).", "BoltzTraP2, band interpolation and search for valleys (12 atoms, 32 bands, 103 irreducible k-points): 2 s on 4 vCPUs (AMD EPYC).", "Together these used 23 vCPU-minutes."]}}